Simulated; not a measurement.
{"formula": "Li2AgCuBr4", "space_group": "Pmn2_1", "property": "electric field gradients and quadrupole couplings", "method": {"name": "r²SCAN+rVV10", "program": "dft", "known_error": "In our tests on 74 crystals, 83 quadrupole couplings of various elements lay typically 10% from the measured ones, and within 25% four times in five, though small ones can be far off."}, "notes": ["The gradients are for atoms at rest. Vzz is the tensor's principal value of largest size. A coupling is the size of eQVzz/h, for the isotope's tabulated quadrupole moment Q (Stone, IAEA, INDC(NDS)-0833, 2021). A site's number counts its element's sites in the structure's order.", "The remaining notes are on the crystal's structure and ground state.", "r²SCAN binds monovalent Cu in halides too weakly against divalent Cu and the metal, by 0.3 to 0.5 eV for each Cu atom in our tests against measurement. So it makes the real CuCl, CuBr and CuI unstable, and halides with less Cu too stable.", "r²SCAN+rVV10 puts Cu's and Ag's filled d levels too high, so such a compound's gap is typically 1 to 2 eV too narrow, and can close."], "caution": "Some of these results are doubtful; see the notes after them.", "structure": {"cell": {"a": 8.37, "b": 7.067, "c": 6.75}, "sites": [["Li", "4b", 0.2483, 0.1713, 0], ["Ag", "2a", 0, 0.3295, 0.4945], ["Cu", "2a", 0, 0.679, 0.994], ["Br", "2a", 0, 0.3467, 0.0968], ["Br", "2a", 0, 0.6877, 0.6341], ["Br", "4b", 0.2339, 0.8393, 0.1293]], "relaxed_in": "r²SCAN+rVV10", "starting_structure": "a calculated one from the Alexandria database"}, "values": {"sites": {"Li": {"Vzz_1e21_V_per_m2": -0.012, "asymmetry": 0.69, "isotope": "7Li", "quadrupole_coupling_size_MHz": 0.012, "highest_NQR_line_MHz": 0.006}, "Ag": {"Vzz_1e21_V_per_m2": 0.79, "asymmetry": 0.13}, "Cu": {"Vzz_1e21_V_per_m2": -0.42, "asymmetry": 0.38, "Vzz_axis": "at 27° to its shortest bond (to Br)", "isotope": "63Cu", "quadrupole_coupling_size_MHz": 2.23, "highest_NQR_line_MHz": 1.14}, "Br1": {"Vzz_1e21_V_per_m2": 7.98, "asymmetry": 0.88, "isotope": "79Br", "quadrupole_coupling_size_MHz": 59.6, "highest_NQR_line_MHz": 33.4}, "Br2": {"Vzz_1e21_V_per_m2": 8.45, "asymmetry": 0.64, "isotope": "79Br", "quadrupole_coupling_size_MHz": 63.1, "highest_NQR_line_MHz": 33.6}, "Br3": {"Vzz_1e21_V_per_m2": -7.95, "asymmetry": 0.99, "isotope": "79Br", "quadrupole_coupling_size_MHz": 59.3, "highest_NQR_line_MHz": 34.2}}}, "ground_state": {"method": "r²SCAN+rVV10", "program": "dft", "energy_above_hull_meV_per_atom": 43, "magnetic_order": "none"}, "notes_on_the_results": {"notes": ["By Löwdin's projections, Cu's d orbitals hold 9.92 electrons, and dxy + dx²−y² − (dxz + dyz)/2 − dz² is 0.00, with z along the axis of Vzz. These counts move charge from anions to cations, so they compare only between sites with like neighbours, and to about 0.03 electron. A positive imbalance makes Vzz more positive, but uneven p orbitals, which aren't counted, often outweigh it.", "Where the asymmetry is near 1, Vzz's sign and axis say little."]}, "run_times": {"this_property": ["r²SCAN+rVV10 single point with electric field gradients (16 atoms, 96 k-points): 37 s on 4 vCPUs (Intel Xeon).", "r²SCAN+rVV10 single point (16 atoms, 96 k-points): 47 s on 4 vCPUs (Intel Xeon).", "Together these used 5.6 vCPU-minutes."]}}